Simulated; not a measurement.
{"formula": "Co2Ge", "space_group": "Pnma", "property": "dilute substitutional solute", "of": {"solute": "Cu"}, "method": {"name": "r²SCAN supercell, relaxed in a fixed cell and corrected for its strain", "program": "dft", "known_error": "In pure non-magnetic metals, plain r²SCAN missed 22 measured heats of solution by 0.13 eV on average and up to 0.5, 32 changes of volume by 0.6 Å³ and up to 3.8, with transition metals' the worst, and 18 bindings with a vacancy by 0.07 eV and up to 0.2, and all three heats at saturation were 0.3 to 0.7 eV too high; no compound was checked; no magnet was checked in this functional."}, "notes": ["One atom of Cu took the place of one of Co or Ge in a ferromagnetic supercell of 72 atoms that repeats every 9.5 Å, and the atoms were relaxed in the fixed cell. Each of three unlike sites was calculated.", "An element's sites are numbered in the order in which the structure lists them.", "The remaining notes are on the crystal's structure and ground state.", "r²SCAN puts the magnetic metals Cr, Fe and Co too low in energy beside many of their compounds, so one that has been made can seem unstable, most of all where that element is among its competing phases.", "r²SCAN can give a metal moments that are too large, or that the real one lacks, and can choose the wrong order."], "structure": {"cell": {"a": 4.988, "b": 3.819, "c": 7.144}, "sites": [["Co", "4c", 0.0365, 0.25, 0.2236], ["Co", "4c", 0.1743, 0.25, 0.5624], ["Ge", "4c", 0.2033, 0.25, 0.8954]], "relaxed_in": "r²SCAN", "starting_structure": "a calculated one from the Materials Project"}, "values": {"replaces": "Co", "site": ["Co", "4c", 0.0365, 0.25, 0.2236], "heat_of_solution_from_its_element_eV": 0.18, "chemical_potential_of_the_replaced_atom_for_that_heat_from_its_element_eV": 0.0, "heat_of_solution_at_saturation_eV": 0.18, "change_of_volume_Å3_per_solute_atom": 1.8}, "ground_state": {"method": "r²SCAN", "program": "dft", "energy_above_hull_meV_per_atom": 81, "magnetic_order": "ferromagnetic"}, "notes_on_the_results": {"notes": ["Its heat of solution on Co1 is 0.18 eV, counted from fcc Cu (space group Fm-3m). By these energies the host lies above a mixture of other phases, and so can't grow in equilibrium. The conditions that those would set stand in for its growth, with a chemical potential, counted from the element at 0 K, of 0.00 eV for Co. The heat would be 0.19 eV on Co2 and 0.71 eV on Ge. None of the compounds of Cu that were calculated would form first in that growth, so the heat at saturation is the same. The higher the heat at saturation, the less dissolves. The host lies 81 meV per atom above its competing phases of other formulas, and is taken as level with them for the chemical potentials, which is a convention: setting them by the host and some of those phases could move a heat by many times that much.", "With the Cu on Co1, relaxing moves the nearest atoms: 5 Ge by 0.06 Å outwards on average; 8 Co by 0.01 Å inwards on average. The Cu ends 0.03 Å off the site, and as nearest neighbours has 5 Ge at 2.49 to 2.65 Å and 8 Co at 2.52 to 2.72 Å. By the cell's stress and the host's bulk modulus, each atom of Cu would swell the crystal by 1.8 Å³, or 16% of a mean atom's volume. The Cu has next to no moment. It changes the crystal's net moment by −1.46 μB.", "On Co2 the Cu would change the volume by +2.3 Å³, has next to no moment, and has 5 Ge at 2.41 to 2.79 Å and 8 Co at 2.53 to 2.75 Å. On Ge it would change the volume by +2.2 Å³, has a moment of 0.18 μB along the host's, and has 10 Co at 2.36 to 2.58 Å.", "No site between the atoms was calculated. Each cell was relaxed again after the Cu had been pushed 0.3 Å off its place, so that no symmetry could hold it. That gained no more than 0.02 eV. A lower form may still have been missed. Zero-point motion and the entropy of vibrations are left out."]}, "run_times": {"this_property": ["Choice of a supercell: 2 s on 16 vCPUs (AMD EPYC).", "r²SCAN single point (12 atoms, 1,080 k-points, spin-polarised): 2.2 min on 16 vCPUs (AMD EPYC).", "r²SCAN single point, 9 runs (spin-polarised): from 1.7 min (12 atoms, 1,080 k-points) to 22 min (72 atoms, 180 k-points) on 16 vCPUs, summing to 52 min.", "r²SCAN single point, 2 runs (72 atoms, 180 k-points, spin-polarised): 14 to 16 min each on 32 vCPUs (Intel Xeon).", "r²SCAN relaxation in a fixed cell, 9 runs (72 atoms, 24 k-points, spin-polarised): from 3.7 min (4 steps) to 7.6 min (6 steps) on 16 vCPUs (AMD EPYC), summing to 46 min.", "Together these used 43 vCPU-hours.", "Its runs, timed or not, include those on the perfect crystal, but not any shared ones behind its elements' energies and its competing phases."]}}